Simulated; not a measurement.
{"material": "monolayer MoS₂ on V(100)", "family": "contacts to monolayer semiconductors", "design": {"channel": "MoS2", "contact": "V", "face": "(100)"}, "system": "monolayer MoS₂ on V(100)", "channel": "MoS₂", "contact": "V", "contact_structure": "bcc", "contact_face": "(100)", "method": "One unstrained sheet on a slab of the contact, relaxed in r²SCAN+rVV10 by our DFT code, with 0.1 eV of Gaussian smearing, from a structure that the learned potential PET-MAD had chosen and relaxed. The free sheet's HSE06 band edges, with spin–orbit shifts from r²SCAN in VASP, are placed by the electrostatic potential at the sheet's innermost atoms. The values are the cells' weighted mean.", "check_against_measurements": {"summary": "Against published spectra of 18 monolayers on clean conductors (such as those of Bruix et al.), hole barriers were 0.20 eV off (root mean square, and 0.64 at worst), and the change from one channel to another 0.13 eV off, while three monolayer transistors' electron barriers (Xing et al. and Liu et al.) were 0.16 to 0.63 eV under the calculated ones. The change from one contact to another is much less sure: in those spectra it was 0.23 eV off, no better than predicting no change (0.20), and in devices, mostly of thicker flakes that were calculated as one sheet, it was 0.34 eV off against 0.42, a gain that rests on one laboratory's series, with only 5 of 14 large calculated changes measured at half their size or more. One more measured contact gave no result, as its relaxation didn't settle. A later comparison, with one spectrum each of MoSSe, WSSe, PtTe₂, phosphorene, arsenene and PbI₂ (such as that of Sakano et al.), was worse: their hole barriers were 0.38 eV off (0.73 for phosphorene), and a change of channel 0.41 eV, against 0.73 for predicting none. Beyond those, only the dichalcogenides of Mo and W, PtSe₂, InSe and GaSe were compared. The other properties, the metallic compounds and most of the other contacts weren't.", "properties": {"electron barrier": {"bar": "missed, with an error of 0.23 eV in a change of contact in spectra, against 0.20 for predicting no change, though it met the bar in devices and, over all the spectra, for a change of channel", "least_change_taken_as_resolved": "0.45 eV"}, "hole barrier": {"bar": "missed, with an error of 0.23 eV in a change of contact in spectra, against 0.20 for predicting no change, though it met the bar in devices and, over all the spectra, for a change of channel", "least_change_taken_as_resolved": "0.45 eV"}}, "failed": {"a barrier's change between two contacts, against spectra": "an error in a change of 0.23 eV, against a bar of 0.40 and 0.20 for predicting no change, though it beat that against devices"}}, "limits": "This is an ideal, clean and static contact to an undoped sheet, unlike a metal that is evaporated straight onto one. The free sheet's edges are moved rigidly, which leaves out the contact's screening of the gap and the mixing of their states. Barriers read from transistors can be far lower. Only pure Fe, Co and Ni have spin, and no charge density wave is looked for, though a contact's free top layer can relax into one. The sheet can shift one thin slab's work function by up to about 0.3 eV.", "caution": "Some of these results are doubtful; see the notes after them.", "definitions": "The electron barrier is the sheet's conduction edge less the Fermi level, and the hole barrier the Fermi level less its valence edge. The spacing is between the two facing planes of atoms. The work of separation parts the two without letting either relax.", "free_sheet": {"structure": "2H", "lattice_A": [3.172, 3.172], "ionisation_energy_eV": 6.305, "electron_affinity_eV": 4.228}, "values": {"electron_barrier_eV": 1.274, "hole_barrier_eV": 0.804, "work_function_of_slab_underside_eV": 3.927, "vacuum_level_change_on_adding_sheet_eV": 1.382, "rigid_work_of_separation_J_per_m2": 4.898, "spacing_between_outer_planes_A": 1.691}, "cells": [{"contact_thickness": "6 planes", "contact_strains": [0.0269, -0.041], "area_A2": 104.58, "weight": 0.5, "values": {"electron_barrier_eV": 1.274, "hole_barrier_eV": 0.804, "work_function_of_slab_underside_eV": 3.931, "vacuum_level_change_on_adding_sheet_eV": 1.379, "rigid_work_of_separation_J_per_m2": 4.866, "spacing_between_outer_planes_A": 1.697}, "largest_force_eV_per_A": 0.037, "structure_from_learned_potential": {"cell_A": [[-9.517, 0.0, 0.0], [3.172, -10.989, 0.0], [0.0, 0.0, 26.685]], "symbols": ["Mo", "S", "S", "Mo", "S", "S", "Mo", "S", "S", "Mo", "S", "S", "Mo", "S", "S", "Mo", "S", "S", "Mo", "S", "S", "Mo", "S", "S", "Mo", "S", "S", "Mo", "S", "S", "Mo", "S", "S", "Mo", "S", "S", "V", "V", "V", "V", "V", "V", "V", "V", "V", "V", "V", "V", "V", "V", "V", "V", "V", "V", "V", "V", "V", "V", "V", "V", "V", "V", "V", "V", "V", "V", "V", "V", "V", "V", "V", "V", "V", "V", "V", "V", "V", "V", "V", "V", "V", "V", "V", "V", "V", "V", "V", "V", "V", "V", "V", "V", "V", "V", "V", "V", "V", "V", "V", "V", "V", "V", "V", "V", "V", "V", "V", "V"], "positions_A": [[-10.218, -18.931, 17.718], [-10.203, -17.18, 19.4], [-10.192, -16.867, 16.339], [-11.795, -16.073, 17.98], [-11.79, -14.377, 19.686], [-11.726, -14.075, 16.443], [-13.288, -13.444, 18.099], [-13.352, -11.456, 19.325], [-13.941, -11.957, 15.311], [-6.936, -18.883, 18.017], [-6.993, -17.061, 19.565], [-6.98, -17.027, 16.432], [-8.57, -16.105, 18.038], [-8.572, -14.331, 19.668], [-8.664, -14.182, 16.543], [-10.231, -13.407, 18.194], [-10.232, -11.501, 19.603], [-10.924, -11.135, 15.494], [-11.636, -10.738, 17.882], [-11.835, -8.857, 19.277], [-11.771, -8.202, 15.327], [-3.894, -18.872, 17.924], [-3.791, -17.09, 19.497], [-3.71, -17.093, 16.18], [-5.385, -16.169, 18.015], [-5.416, -14.339, 19.6], [-5.418, -14.307, 16.519], [-7.038, -13.369, 18.086], [-6.909, -11.465, 19.509], [-7.355, -11.589, 16.417], [-8.643, -10.544, 18.123], [-8.553, -8.721, 19.613], [-8.688, -8.873, 16.387], [-5.451, -10.628, 17.761], [-5.394, -8.832, 19.264], [-5.326, -8.995, 15.652], [-5.702, -1.938, 14.418], [-2.63, -1.036, 14.54], [0.076, 0.113, 14.479], [-5.266, -4.768, 14.736], [-2.088, -3.658, 14.279], [0.819, -2.72, 14.256], [-4.187, -7.275, 14.474], [-1.309, -6.398, 14.219], [1.152, -5.268, 14.694], [-3.36, -10.072, 14.51], [-0.402, -9.236, 14.426], [2.328, -8.011, 14.668], [-4.684, -0.044, 12.954], [1.379, -10.07, 12.975], [-5.295, -9.093, 12.993], [-3.938, -2.794, 12.946], [-1.042, -1.812, 12.892], [-7.624, -0.891, 12.864], [-3.234, -5.475, 12.942], [-0.287, -4.559, 12.852], [-6.882, -3.7, 12.98], [-2.366, -8.258, 12.863], [0.54, -7.316, 12.966], [-6.156, -6.377, 13.017], [-0.529, -9.158, 11.46], [2.379, -8.242, 11.46], [-4.23, -7.326, 11.46], [-2.908, -0.916, 11.46], [0.0, 0.0, 11.46], [-3.437, -10.073, 11.46], [-2.115, -3.663, 11.46], [0.793, -2.747, 11.46], [-5.816, -1.832, 11.46], [-1.322, -6.41, 11.46], [1.586, -5.495, 11.46], [-5.023, -4.579, 11.46], [0.529, -7.326, 9.883], [-6.08, -6.41, 9.883], [-3.172, -5.495, 9.883], [1.322, -10.073, 9.883], [-5.287, -9.158, 9.883], [-2.379, -8.242, 9.883], [-1.057, -1.832, 9.883], [-7.666, -0.916, 9.883], [-4.758, 0.0, 9.883], [-0.264, -4.579, 9.883], [-6.873, -3.663, 9.883], [-3.965, -2.747, 9.883], [1.586, -5.495, 8.367], [-5.023, -4.579, 8.367], [-2.115, -3.663, 8.367], [2.379, -8.242, 8.367], [-4.23, -7.326, 8.367], [-1.322, -6.41, 8.367], [0.0, 0.0, 8.367], [-3.437, -10.073, 8.367], [-0.529, -9.158, 8.367], [0.793, -2.747, 8.367], [-5.816, -1.832, 8.367], [-2.908, -0.916, 8.367], [-6.873, -3.663, 7.0], [-3.965, -2.747, 7.0], [-1.057, -1.832, 7.0], [-6.08, -6.41, 7.0], [-3.172, -5.495, 7.0], [-0.264, -4.579, 7.0], [-5.287, -9.158, 7.0], [-2.379, -8.242, 7.0], [0.529, -7.326, 7.0], [-7.666, -0.916, 7.0], [-4.758, 0.0, 7.0], [1.322, -10.073, 7.0]]}, "structure_after_dft": {"cell_A": [[-9.517, 0.0, 0.0], [3.172, -10.989, 0.0], [0.0, 0.0, 26.685]], "symbols": ["Mo", "S", "S", "Mo", "S", "S", "Mo", "S", "S", "Mo", "S", "S", "Mo", "S", "S", "Mo", "S", "S", "Mo", "S", "S", "Mo", "S", "S", "Mo", "S", "S", "Mo", "S", "S", "Mo", "S", "S", "Mo", "S", "S", "V", "V", "V", "V", "V", "V", "V", "V", "V", "V", "V", "V", "V", "V", "V", "V", "V", "V", "V", "V", "V", "V", "V", "V", "V", "V", "V", "V", "V", "V", "V", "V", "V", "V", "V", "V", "V", "V", "V", "V", "V", "V", "V", "V", "V", "V", "V", "V", "V", "V", "V", "V", "V", "V", "V", "V", "V", "V", "V", "V", "V", "V", "V", "V", "V", "V", "V", "V", "V", "V", "V", "V"], "positions_A": [[-10.437, -18.978, 17.804], [-10.376, -17.2, 19.457], [-10.373, -16.962, 16.39], [-11.954, -16.132, 18.008], [-11.945, -14.364, 19.666], [-11.883, -14.128, 16.487], [-13.456, -13.398, 18.128], [-13.528, -11.456, 19.43], [-13.999, -12.068, 15.173], [-7.164, -18.899, 18.052], [-7.222, -17.088, 19.617], [-7.168, -17.028, 16.541], [-8.773, -16.123, 18.046], [-8.765, -14.318, 19.674], [-8.824, -14.155, 16.564], [-10.392, -13.365, 18.193], [-10.43, -11.482, 19.632], [-10.989, -11.186, 15.486], [-11.883, -10.729, 17.917], [-12.033, -8.876, 19.36], [-11.715, -8.205, 15.187], [-4.018, -18.893, 17.989], [-3.976, -17.098, 19.569], [-4.027, -17.07, 16.443], [-5.603, -16.143, 18.096], [-5.58, -14.283, 19.662], [-5.576, -14.292, 16.599], [-7.183, -13.356, 18.114], [-7.098, -11.445, 19.557], [-7.378, -11.557, 16.476], [-8.818, -10.583, 18.118], [-8.75, -8.76, 19.608], [-8.811, -8.859, 16.455], [-5.586, -10.57, 17.859], [-5.565, -8.828, 19.406], [-5.336, -9.024, 15.602], [-5.707, -2.026, 14.354], [-2.694, -1.102, 14.485], [0.012, 0.071, 14.475], [-5.13, -4.705, 14.595], [-2.142, -3.771, 14.296], [0.803, -2.883, 14.228], [-4.161, -7.298, 14.48], [-1.129, -6.415, 14.201], [1.558, -5.496, 14.369], [-3.371, -10.125, 14.496], [-0.35, -9.31, 14.355], [2.237, -8.05, 14.709], [-4.715, -0.061, 12.9], [1.367, -10.11, 12.919], [-5.312, -9.106, 12.963], [-3.937, -2.808, 12.903], [-1.06, -1.856, 12.89], [-7.662, -0.913, 12.819], [-3.207, -5.496, 12.898], [-0.284, -4.581, 12.81], [-6.851, -3.7, 12.869], [-2.356, -8.259, 12.816], [0.566, -7.357, 12.877], [-6.08, -6.395, 12.936], [-0.529, -9.158, 11.426], [2.379, -8.242, 11.426], [-4.23, -7.326, 11.426], [-2.908, -0.916, 11.426], [0.0, 0.0, 11.426], [-3.437, -10.073, 11.426], [-2.115, -3.663, 11.426], [0.793, -2.747, 11.426], [-5.816, -1.832, 11.426], [-1.322, -6.41, 11.426], [1.586, -5.495, 11.426], [-5.023, -4.579, 11.426], [0.529, -7.326, 9.875], [-6.08, -6.41, 9.875], [-3.172, -5.495, 9.875], [1.322, -10.073, 9.875], [-5.287, -9.158, 9.875], [-2.379, -8.242, 9.875], [-1.057, -1.832, 9.875], [-7.666, -0.916, 9.875], [-4.758, 0.0, 9.875], [-0.264, -4.579, 9.875], [-6.873, -3.663, 9.875], [-3.965, -2.747, 9.875], [1.586, -5.495, 8.38], [-5.023, -4.579, 8.38], [-2.115, -3.663, 8.38], [2.379, -8.242, 8.38], [-4.23, -7.326, 8.38], [-1.322, -6.41, 8.38], [0.0, 0.0, 8.38], [-3.437, -10.073, 8.38], [-0.529, -9.158, 8.38], [0.793, -2.747, 8.38], [-5.816, -1.832, 8.38], [-2.908, -0.916, 8.38], [-6.873, -3.663, 7.049], [-3.965, -2.747, 7.049], [-1.057, -1.832, 7.049], [-6.08, -6.41, 7.049], [-3.172, -5.495, 7.049], [-0.264, -4.579, 7.049], [-5.287, -9.158, 7.049], [-2.379, -8.242, 7.049], [0.529, -7.326, 7.049], [-7.666, -0.916, 7.049], [-4.758, 0.0, 7.049], [1.322, -10.073, 7.049]]}}, {"contact_thickness": "7 planes", "contact_strains": [0.0269, -0.041], "area_A2": 104.58, "weight": 0.5, "values": {"electron_barrier_eV": 1.274, "hole_barrier_eV": 0.804, "work_function_of_slab_underside_eV": 3.924, "vacuum_level_change_on_adding_sheet_eV": 1.384, "rigid_work_of_separation_J_per_m2": 4.931, "spacing_between_outer_planes_A": 1.685}, "largest_force_eV_per_A": 0.035, "structure_from_learned_potential": {"cell_A": [[-9.517, 0.0, 0.0], [3.172, -10.989, 0.0], [0.0, 0.0, 28.205]], "symbols": ["Mo", "S", "S", "Mo", "S", "S", "Mo", "S", "S", "Mo", "S", "S", "Mo", "S", "S", "Mo", "S", "S", "Mo", "S", "S", "Mo", "S", "S", "Mo", "S", "S", "Mo", "S", "S", "Mo", "S", "S", "Mo", "S", "S", "V", "V", "V", "V", "V", "V", "V", "V", "V", "V", "V", "V", "V", "V", "V", "V", "V", "V", "V", "V", "V", "V", "V", "V", "V", "V", "V", "V", "V", "V", "V", "V", "V", "V", "V", "V", "V", "V", "V", "V", "V", "V", "V", "V", "V", "V", "V", "V", "V", "V", "V", "V", "V", "V", "V", "V", "V", "V", "V", "V", "V", "V", "V", "V", "V", "V", "V", "V", "V", "V", "V", "V", "V", "V", "V", "V", "V", "V", "V", "V", "V", "V", "V", "V"], "positions_A": [[-9.182, -11.545, 19.447], [-9.079, -9.764, 21.019], [-8.999, -9.767, 17.702], [-10.673, -8.844, 19.536], [-10.702, -7.014, 21.121], [-10.704, -6.981, 18.039], [-12.324, -6.044, 19.607], [-12.196, -4.14, 21.031], [-12.64, -4.263, 17.939], [-5.991, -11.608, 19.24], [-5.972, -9.855, 20.922], [-5.962, -9.545, 17.861], [-7.565, -8.749, 19.502], [-7.558, -7.051, 21.205], [-7.496, -6.751, 17.962], [-9.058, -6.118, 19.618], [-9.122, -4.131, 20.846], [-9.711, -4.632, 16.83], [-10.738, -3.3, 19.283], [-10.683, -1.505, 20.789], [-10.613, -1.669, 17.176], [-2.708, -11.558, 19.537], [-2.764, -9.735, 21.085], [-2.75, -9.701, 17.95], [-4.341, -8.779, 19.558], [-4.342, -7.006, 21.188], [-4.432, -6.857, 18.061], [-6.0, -6.081, 19.712], [-6.002, -4.177, 21.124], [-6.696, -3.812, 17.016], [-7.406, -3.414, 19.404], [-7.606, -1.532, 20.798], [-7.54, -0.878, 16.847], [-4.414, -3.22, 19.643], [-4.326, -1.396, 21.135], [-4.458, -1.548, 17.908], [-5.689, -1.914, 15.949], [-2.957, -0.683, 16.194], [0.044, 0.049, 15.997], [-4.746, -4.702, 16.066], [-2.037, -3.548, 16.003], [0.871, -2.747, 16.033], [-4.187, -7.323, 15.799], [-1.292, -6.384, 15.776], [1.7, -5.601, 15.94], [-3.423, -10.067, 15.736], [-0.97, -8.929, 16.222], [2.129, -8.437, 16.263], [-4.745, 0.007, 14.486], [1.244, -10.041, 14.538], [-5.349, -9.136, 14.467], [-3.908, -2.743, 14.496], [-1.066, -1.766, 14.514], [-7.654, -0.933, 14.384], [-3.157, -5.473, 14.415], [-0.223, -4.555, 14.384], [-6.798, -3.71, 14.475], [-2.399, -8.224, 14.37], [0.523, -7.365, 14.501], [-6.052, -6.46, 14.469], [-0.529, -9.158, 12.965], [2.379, -8.242, 12.965], [-4.23, -7.326, 12.965], [-2.908, -0.916, 12.965], [0.0, 0.0, 12.965], [-3.437, -10.073, 12.965], [-2.115, -3.663, 12.965], [0.793, -2.747, 12.965], [-5.816, -1.832, 12.965], [-1.322, -6.41, 12.965], [1.586, -5.495, 12.965], [-5.023, -4.579, 12.965], [0.529, -7.326, 11.44], [-6.08, -6.41, 11.44], [-3.172, -5.495, 11.44], [1.322, -10.073, 11.44], [-5.287, -9.158, 11.44], [-2.379, -8.242, 11.44], [-1.057, -1.832, 11.44], [-7.666, -0.916, 11.44], [-4.758, 0.0, 11.44], [-0.264, -4.579, 11.44], [-6.873, -3.663, 11.44], [-3.965, -2.747, 11.44], [1.586, -5.495, 9.892], [-5.023, -4.579, 9.892], [-2.115, -3.663, 9.892], [2.379, -8.242, 9.892], [-4.23, -7.326, 9.892], [-1.322, -6.41, 9.892], [0.0, 0.0, 9.892], [-3.437, -10.073, 9.892], [-0.529, -9.158, 9.892], [0.793, -2.747, 9.892], [-5.816, -1.832, 9.892], [-2.908, -0.916, 9.892], [-6.873, -3.663, 8.368], [-3.965, -2.747, 8.368], [-1.057, -1.832, 8.368], [-6.08, -6.41, 8.368], [-3.172, -5.495, 8.368], [-0.264, -4.579, 8.368], [-5.287, -9.158, 8.368], [-2.379, -8.242, 8.368], [0.529, -7.326, 8.368], [-7.666, -0.916, 8.368], [-4.758, 0.0, 8.368], [1.322, -10.073, 8.368], [-5.816, -1.832, 7.0], [-2.908, -0.916, 7.0], [3.172, -10.989, 7.0], [-5.023, -4.579, 7.0], [-2.115, -3.663, 7.0], [0.793, -2.747, 7.0], [-4.23, -7.326, 7.0], [-1.322, -6.41, 7.0], [1.586, -5.495, 7.0], [-3.437, -10.073, 7.0], [-0.529, -9.158, 7.0], [2.379, -8.242, 7.0]]}, "structure_after_dft": {"cell_A": [[-9.517, 0.0, 0.0], [3.172, -10.989, 0.0], [0.0, 0.0, 28.205]], "symbols": ["Mo", "S", "S", "Mo", "S", "S", "Mo", "S", "S", "Mo", "S", "S", "Mo", "S", "S", "Mo", "S", "S", "Mo", "S", "S", "Mo", "S", "S", "Mo", "S", "S", "Mo", "S", "S", "Mo", "S", "S", "Mo", "S", "S", "V", "V", "V", "V", "V", "V", "V", "V", "V", "V", "V", "V", "V", "V", "V", "V", "V", "V", "V", "V", "V", "V", "V", "V", "V", "V", "V", "V", "V", "V", "V", "V", "V", "V", "V", "V", "V", "V", "V", "V", "V", "V", "V", "V", "V", "V", "V", "V", "V", "V", "V", "V", "V", "V", "V", "V", "V", "V", "V", "V", "V", "V", "V", "V", "V", "V", "V", "V", "V", "V", "V", "V", "V", "V", "V", "V", "V", "V", "V", "V", "V", "V", "V", "V"], "positions_A": [[-9.307, -11.542, 19.513], [-9.259, -9.745, 21.089], [-9.306, -9.721, 17.961], [-10.885, -8.794, 19.612], [-10.867, -6.937, 21.183], [-10.862, -6.939, 18.12], [-12.471, -6.007, 19.638], [-12.385, -4.097, 21.084], [-12.665, -4.207, 18.003], [-6.202, -11.628, 19.324], [-6.142, -9.85, 20.974], [-6.14, -9.616, 17.904], [-7.718, -8.782, 19.527], [-7.712, -7.014, 21.186], [-7.656, -6.77, 18.015], [-9.229, -6.045, 19.652], [-9.297, -4.103, 20.953], [-9.769, -4.719, 16.683], [-10.876, -3.221, 19.386], [-10.85, -1.475, 20.926], [-10.619, -1.677, 17.121], [-2.935, -11.552, 19.571], [-2.989, -9.737, 21.132], [-2.933, -9.682, 18.055], [-4.541, -8.773, 19.561], [-4.535, -6.972, 21.195], [-4.591, -6.801, 18.083], [-6.156, -6.012, 19.715], [-6.203, -4.132, 21.156], [-6.752, -3.832, 16.998], [-7.652, -3.378, 19.438], [-7.802, -1.527, 20.88], [-7.483, -0.86, 16.688], [-4.588, -3.236, 19.645], [-4.522, -1.408, 21.132], [-4.58, -1.512, 17.98], [-5.615, -1.967, 15.883], [-3.05, -0.685, 16.25], [0.063, 0.046, 15.995], [-4.793, -4.764, 16.027], [-2.113, -3.564, 16.005], [0.856, -2.778, 16.01], [-4.28, -7.424, 15.821], [-1.317, -6.524, 15.75], [1.702, -5.673, 15.883], [-3.245, -10.056, 15.714], [-0.566, -9.118, 15.905], [2.234, -8.352, 16.147], [-4.718, -0.024, 14.4], [1.315, -10.06, 14.46], [-5.334, -9.151, 14.416], [-3.92, -2.782, 14.437], [-1.078, -1.776, 14.481], [-7.642, -0.926, 14.327], [-3.177, -5.516, 14.41], [-0.258, -4.574, 14.333], [-6.826, -3.72, 14.422], [-2.402, -8.23, 14.329], [0.558, -7.364, 14.39], [-6.054, -6.467, 14.426], [-0.529, -9.158, 12.925], [2.379, -8.242, 12.925], [-4.23, -7.326, 12.925], [-2.908, -0.916, 12.925], [0.0, 0.0, 12.925], [-3.437, -10.073, 12.925], [-2.115, -3.663, 12.925], [0.793, -2.747, 12.925], [-5.816, -1.832, 12.925], [-1.322, -6.41, 12.925], [1.586, -5.495, 12.925], [-5.023, -4.579, 12.925], [0.529, -7.326, 11.42], [-6.08, -6.41, 11.42], [-3.172, -5.495, 11.42], [1.322, -10.073, 11.42], [-5.287, -9.158, 11.42], [-2.379, -8.242, 11.42], [-1.057, -1.832, 11.42], [-7.666, -0.916, 11.42], [-4.758, 0.0, 11.42], [-0.264, -4.579, 11.42], [-6.873, -3.663, 11.42], [-3.965, -2.747, 11.42], [1.586, -5.495, 9.884], [-5.023, -4.579, 9.884], [-2.115, -3.663, 9.884], [2.379, -8.242, 9.884], [-4.23, -7.326, 9.884], [-1.322, -6.41, 9.884], [0.0, 0.0, 9.884], [-3.437, -10.073, 9.884], [-0.529, -9.158, 9.884], [0.793, -2.747, 9.884], [-5.816, -1.832, 9.884], [-2.908, -0.916, 9.884], [-6.873, -3.663, 8.384], [-3.965, -2.747, 8.384], [-1.057, -1.832, 8.384], [-6.08, -6.41, 8.384], [-3.172, -5.495, 8.384], [-0.264, -4.579, 8.384], [-5.287, -9.158, 8.384], [-2.379, -8.242, 8.384], [0.529, -7.326, 8.384], [-7.666, -0.916, 8.384], [-4.758, 0.0, 8.384], [1.322, -10.073, 8.384], [-5.816, -1.832, 7.054], [-2.908, -0.916, 7.054], [3.172, -10.989, 7.054], [-5.023, -4.579, 7.054], [-2.115, -3.663, 7.054], [0.793, -2.747, 7.054], [-4.23, -7.326, 7.054], [-1.322, -6.41, 7.054], [1.586, -5.495, 7.054], [-3.437, -10.073, 7.054], [-0.529, -9.158, 7.054], [2.379, -8.242, 7.054]]}}], "notes_on_the_results": {"notes": ["in the first cell, the contact's top atoms have rearranged, by up to 0.42 Å over the learned potential's relaxation and DFT's, while the slab's underside was held flat, so the barriers and the step in the vacuum level include any change that this makes in the contact", "in the first cell, the atoms of the sheet's lowest plane lie from 0.75 to 2.18 Å over the contact's top plane, and the barriers are means over places that differ by up to 0.86 eV", "in the second cell, the contact's top atoms have rearranged, by up to 0.44 Å over the learned potential's relaxation and DFT's, while the slab's underside was held flat, so the barriers and the step in the vacuum level include any change that this makes in the contact", "in the second cell, the atoms of the sheet's lowest plane lie from 0.73 to 2.17 Å over the contact's top plane, and the barriers are means over places that differ by up to 0.86 eV", "a bond in the sheet has changed by over 10%, so the barriers only say where the free sheet's edges would lie"]}, "run_times": ["starting structure from the learned potential PET-MAD, 2 runs (108 to 120 atoms): 110 to 173 s each on 16 vCPUs (AMD EPYC, Intel Xeon).", "r²SCAN+rVV10 relaxation in our DFT code, 2 runs (108 to 120 atoms): 1,049 to 1,363 s each on 60 vCPUs (AMD EPYC, Intel Xeon).", "r²SCAN+rVV10 single point in our DFT code, 2 runs (108 to 120 atoms): 137 to 249 s each on 60 vCPUs (Intel Xeon).", "r²SCAN+rVV10 single points on the whole and its two parts in our DFT code, 2 runs (108 to 120 atoms): 219 to 710 s each on 60 vCPUs (AMD EPYC, Intel Xeon)."]}